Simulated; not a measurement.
{"formula": "RbLiRuO4", "space_group": "P6_3", "property": "refractive index and optical absorption", "method": {"name": "r²SCAN by independent particles, moved to HSE06's gap, without excitons, local fields, phonons or spin–orbit coupling", "program": "dft", "known_error": "We have no test on magnets, and in our tests on 54 other crystals with direct gaps over 1.2 eV, it missed the refractive index measured below the gap by 3% on average."}, "notes": ["In a magnet one shift for all transitions is crude, and those within an ion's own shell, which colour many such crystals, are missing.", "The onsets share the error of HSE06's gap. In our one test on a magnet of a 4d or 5d metal HSE06's gap was about 2 eV wider than the measured one, and in 44 magnetic insulators of 3d metals it missed by 0.7 eV on average.", "The remaining notes are on the crystal's structure and ground state.", "r²SCAN can choose the wrong magnetic order, or give one to a crystal that really has none."], "caution": "The crystal's structure or ground state is in some doubt; see the notes after the results.", "structure": {"cell": {"a": 5.476, "c": 9.474}, "sites": [["Rb", "2a", 0, 0, 0], ["Li", "2b", "1/3", "2/3", 0.1809], ["Ru", "2b", "1/3", "2/3", 0.7915], ["O", "2b", "1/3", "2/3", 0.9787], ["O", "6c", 0.0211, 0.363, 0.7358]], "relaxed_in": "r²SCAN", "starting_structure": "a calculated one from the Open Quantum Materials Database"}, "values": {"refractive_index_at_long_wavelengths": 1.86, "electronic_permittivity": 3.46, "refractive_index_at_589_nm": 1.95, "refractive_index_at_589_nm_by_polarisation": {"across c": 1.94, "along c": 1.98}, "birefringence_at_long_wavelengths": 0.007, "birefringence_at_589_nm": 0.043, "abbe_number": null, "onset_of_direct_absorption_at_1_per_μm_eV": 2.69, "onset_above_band_gap_eV": 0.01, "onset_of_direct_absorption_at_10_per_μm_eV": 2.81, "direct_absorption_at_589_nm_per_μm": 0, "efficiency_of_an_ideal_solar_cell_0.5_μm_thick_by_direct_absorption_percent": 6.0}, "ground_state": {"method": "r²SCAN", "program": "dft", "energy_above_hull_meV_per_atom": 54, "magnetic_order": "antiferromagnetic"}, "notes_on_the_results": {"notes": ["Every transition is moved up by 1.32 eV, which makes the least direct gap 2.67 eV, as in HSE06. That is also its band gap.", "The transition across r²SCAN's least direct gap, at L, is forbidden or nearly so: its Kane energy 2|p|²/m is under 0.01 eV. No transition at that point up to 3.0 eV higher has a mean Kane energy of 1 eV.", "The polarisations' onsets lie close together: their spread, from where one reaches 1 per μm to where all do, is 0.02 eV.", "Up to 10 eV, the mean ε₂, smoothed by 0.1 eV, has 9 peaks, of which the lowest in energy and the most prominent are 1.4 at 2.9 eV, 5.9 at 5.0 eV, 5.6 at 6.4 eV and 5.1 at 8.3 eV.", "The mean index rises by 0.1319 from 656 to 486 nm, for an Abbe number of 7.2, which doesn't count, since the crystal absorbs at or near those wavelengths.", "Sunlight (AM1.5G) offers 4.3 mA/cm² above the band gap of 2.67 eV, of which a film 500 nm thick on a mirror, with no reflection at its front, absorbs 2.8. With only the radiative loss of a perfect absorber with that gap, a film's efficiency would be 6.0%.", "The remaining notes are on the crystal's structure and ground state.", "Without a U, the gap in r²SCAN of a compound with moments on an open d shell can be several times too narrow.", "The ground state leaves out spin–orbit coupling, which is strong on Ru, and can change or remove the moments, and with them the order and any gap."]}, "run_times": {"this_property": ["HSE06 single point with band energies (14 atoms, 48 k-points, bands at 2 k-points, spin-polarised): 79 s on 16 vCPUs (Intel Xeon).", "r²SCAN single point with independent-particle optics (14 atoms, 196 k-points, 112 bands, k·p interpolation between the k-points, spin-polarised): 76 s on 16 vCPUs (Intel Xeon).", "r²SCAN single point with independent-particle optics (14 atoms, 196 k-points, 1 k-point for the optics, 30 empty bands, spin-polarised): 50 s on 16 vCPUs (Intel Xeon).", "Together these used 55 vCPU-minutes."]}}